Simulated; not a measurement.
{"formula": "CeTe4Br6", "space_group": "C2/m", "property": "relaxed structure and formation energy", "method": {"name": "r²SCAN+rVV10", "program": "dft", "known_error": "On crystals of molecules or chains in our tests, it missed measured formation enthalpies by 0.07 eV per atom and volumes by 3% on average. Its competing phases and elements may have used any of our builds. Put on one zero, their energies agreed within 0.13 meV per atom in nine of ten, but about one magnetic run in fifty ended in another state."}, "notes": ["The values with spin–orbit coupling rest on a further run, with no atom moved. All the others leave it out.", "The hull is built from a list of measured and predicted phases of these elements, in the same method. Most of those were relaxed by a learned potential and then loosely by DFT, which in a few left the potential's cell as it was.", "The cohesive energy is relative to free atoms, and not to free molecules.", "A label such as Te1 counts that element's sites, in the structure's order.", "The formation energy is relative to fcc Ce, trigonal Te and solid Br₂.", "r²SCAN leaves the 4f electron of trivalent Ce at the Fermi level, which can make an insulator a metal. A partly filled 4f shell has several states in r²SCAN, and a calculation can end in one that is up to 0.1 eV per atom above the lowest."], "caution": "Some of these results are doubtful; see the notes after them.", "structure": {"cell": {"a": 11.818, "b": 10.281, "c": 7.03, "beta": 108.33}, "sites": [["Ce", "2a", 0, 0, 0], ["Te", "4h", 0, 0.3121, 0.5], ["Te", "4i", 0.4213, 0, 0.6972], ["Br", "4i", 0.1285, 0, 0.7347], ["Br", "8j", 0.1549, 0.1927, 0.217]], "relaxed_in": "r²SCAN+rVV10", "before_relaxation": {"source": "a calculated one from the Alexandria database", "space_group": "P-1", "cell": {"a": 7.494, "b": 7.995, "c": 8.084, "alpha": 78.92, "beta": 81.44, "gamma": 77.69}, "sites": [["Ce", "1a", 0, 0, 0], ["Te", "2i", 0.3077, 0.4396, 0.405], ["Te", "2i", 0.4759, 0.3152, 0.6937], ["Br", "2i", 0.1768, 0.0801, 0.6684], ["Br", "2i", 0.2258, 0.6663, 0.0285], ["Br", "2i", 0.2603, 0.1207, 0.1308]]}}, "values": {"formation_energy_eV_per_atom": -0.871, "energy_above_hull_meV_per_atom": 68, "cohesive_energy_eV_per_atom": 2.99, "band_gap_eV": 0.84, "gap_is_direct": false, "least_direct_gap_eV": 0.88, "density_g_per_cm3": 4.63, "volume_Å3_per_atom": 36.85, "magnetic_order": "none", "formation_energy_with_spin_orbit_eV_per_atom": -0.875, "band_gap_with_spin_orbit_eV": 0.81, "least_direct_gap_with_spin_orbit_eV": 0.81, "dimensions_of_bonding": 0, "is_polar": false, "nearest_neighbours_Å": {"Te–Te": 2.71, "Ce–Br": 2.75}, "neighbours": {"Ce": "6 Br (2 at 2.75 and 4 at 2.80 Å) [CeBr₆ octahedron]", "Te1": "2 Te at 2.71 Å (89° apart)", "Te2": "2 Te at 2.71 Å (91° apart)", "Br1": "1 Ce at 2.75 Å", "Br2": "1 Ce at 2.80 Å"}, "lowest_mixture_of_other_formulas": [{"formula": "Te2Br", "space_group": "Pnma", "share_of_atoms": 0.506, "formation_energy_eV_per_atom": -0.183, "structure_is_from": "the Materials Project"}, {"formula": "CeBr3", "space_group": "P6_3/m", "share_of_atoms": 0.364, "formation_energy_eV_per_atom": -2.185, "structure_is_from": "the Materials Project"}, {"formula": "TeBr4", "space_group": "C2/c", "share_of_atoms": 0.13, "formation_energy_eV_per_atom": -0.4, "structure_is_from": "the Materials Project"}], "energy_above_that_mixture_meV_per_atom": 68}, "notes_on_the_results": {"notes": ["DFT reaches this structure both by itself and after a learned potential has taken the relaxation's first steps. No distortion of lower symmetry was looked for, except any that an order of spins or orbitals brings, so the crystal may be unstable against one.", "The crystal's relaxation began in space group P-1 with 11 atoms in the primitive cell, and ended within 0.03 Å of the higher symmetry of space group C2/m.", "The strongest bonds, judged by their lengths, form separate CeBr₆ and Te₄ groups, and the shortest contact between those is Te–Br at 3.33 Å.", "No other structure of this formula was found to lie lower.", "No moments survive from a start with parallel spins.", "The band gap is indirect, from the zone-boundary point k = (1, 0, 0) to a point near k = (0.49, 0.01, −0.45). The least direct gap lies at the zone-boundary point k = (1, 0, 0). Here k is in the reciprocal axes of the conventional cell.", "In our tests on crystals of molecules, so narrow a gap in r²SCAN+rVV10 was typically 25 to 40% narrower than HSE06's, which may itself be too narrow.", "Its Ce comes out tetravalent, with no moment, which is doubtful in a compound without N, O, F or Cl: in our tests Ce was trivalent in all 30 such compounds that had a gap and a measured structure, though most of their formulas ask for that. So the real crystal, if it exists, may have moments on Ce, and then a narrower gap or none, whatever the method's usual error."]}, "run_times": {"relaxation_and_ground_state": ["The learned potential PET-MAD, first guess at the structure, which DFT may not use (11 atoms): 18 s on 4 vCPUs (AMD EPYC).", "r²SCAN+rVV10 single point, 4 runs (11 atoms): from 11 s (36 k-points, spin-polarised) to 14 s (96 k-points) on 16 vCPUs (Intel Xeon), summing to 50 s.", "r²SCAN+rVV10 single point (11 atoms, 36 k-points): 20 s on 4 vCPUs (Intel Xeon).", "r²SCAN+rVV10 relaxation, 5 runs (11 atoms): from 5 s (36 k-points, 2 steps) to 36 s (48 k-points, 11 steps) on 16 vCPUs (Intel Xeon), summing to 94 s.", "r²SCAN+rVV10 single point with band energies, 3 runs (11 atoms, 60 k-points): from 11 s (bands at 30 k-points) to 32 s (bands at 179 k-points) on 16 vCPUs (Intel Xeon), summing to 57 s.", "r²SCAN+rVV10+SOC single point with band energies (11 atoms, 36 k-points, bands at 10 k-points): 27 s on 16 vCPUs (Intel Xeon).", "Together these used 63 vCPU-minutes."]}}